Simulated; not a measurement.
{"material": "amorphous Sb₃₈Ge₂₄Se₃₈", "nominal_atomic_percent": {"Ge": 24.0, "Sb": 38.0, "Se": 38.0}, "how_its_cells_were_made": "A learned potential (a NEP) cooled 6 melts of about 100 atoms (starting temperature 1200 K) at 0.7 K/ps, under 0.3 GPa, and another, PET-MAD, annealed them. VASP, in r²SCAN+rVV10 without spin, then relaxed each glass's atoms and volume at 0 K. The melts were cooled under a load, which was chosen to bring six trial glasses near their measured densities. So fast a quench leaves more disorder than a real glass has, and the composition may really crystallise or unmix.", "cell": "Number 2 of 6. One cell's values scatter about the glass's.", "atoms_in_the_cell": {"Ge": 24, "Sb": 38, "Se": 38}, "structure": {"method": "A learned potential's quench, last relaxed in r²SCAN+rVV10 by our DFT code.", "cubic_cell_side_angstrom": 14.394, "positions_angstrom": {"Ge": [[0.13, 13.14, 2.0], [13.09, 2.28, 11.47], [7.29, 11.18, 12.1], [7.5, 8.13, 0.13], [4.1, 6.21, 9.36], [6.79, 5.26, 2.21], [8.11, 1.84, 3.18], [9.53, 1.1, 7.0], [0.31, 13.99, 9.38], [6.11, 2.33, 12.67], [9.79, 10.71, 9.47], [8.41, 2.6, 13.73], [4.82, 4.46, 12.98], [12.31, 13.45, 9.32], [12.06, 3.98, 13.27], [9.77, 8.26, 12.08], [0.13, 0.75, 12.8], [4.91, 5.7, 0.74], [1.81, 5.57, 6.9], [11.96, 11.29, 10.42], [10.82, 2.39, 8.66], [3.15, 11.0, 1.17], [8.47, 3.64, 1.56], [2.33, 11.69, 4.61]], "Sb": [[5.73, 2.29, 4.17], [0.83, 7.46, 1.31], [0.48, 3.18, 1.61], [2.24, 12.83, 7.91], [7.42, 12.24, 5.61], [11.89, 10.3, 2.49], [9.46, 4.78, 5.06], [2.73, 3.69, 3.39], [9.11, 10.25, 2.95], [3.63, 10.98, 11.53], [12.07, 5.14, 6.31], [5.24, 8.92, 4.06], [2.29, 4.03, 12.22], [11.45, 13.48, 6.82], [11.81, 2.2, 1.06], [4.44, 0.17, 12.21], [7.95, 13.97, 1.81], [13.83, 9.54, 11.04], [5.07, 1.73, 8.66], [0.29, 2.27, 9.24], [14.32, 5.87, 8.84], [12.25, 7.33, 12.12], [12.74, 8.62, 0.28], [13.42, 8.85, 4.56], [9.72, 12.89, 3.83], [6.2, 5.63, 10.94], [7.79, 9.38, 5.37], [13.82, 11.03, 13.51], [10.49, 5.05, 8.74], [11.46, 7.92, 6.45], [10.93, 0.81, 10.81], [2.9, 14.31, 3.97], [5.78, 10.71, 1.87], [4.5, 8.33, 7.78], [2.19, 1.85, 14.11], [9.13, 10.25, 13.81], [2.33, 9.56, 9.3], [1.88, 7.05, 10.68]], "Se": [[7.19, 0.92, 6.86], [1.72, 10.07, 2.9], [0.52, 5.33, 14.28], [2.8, 0.63, 6.6], [8.98, 8.48, 9.77], [11.36, 11.92, 12.66], [2.57, 7.66, 6.09], [9.77, 0.7, 14.31], [2.34, 9.8, 13.59], [13.19, 14.2, 0.17], [8.26, 4.89, 7.38], [10.59, 4.62, 1.84], [3.06, 2.01, 10.6], [10.06, 2.13, 4.75], [7.84, 7.39, 2.43], [13.8, 6.63, 3.31], [8.59, 6.47, 13.21], [13.46, 8.24, 8.15], [3.73, 4.47, 7.78], [0.93, 4.09, 5.28], [2.51, 13.31, 1.05], [5.76, 9.6, 11.06], [1.01, 13.24, 11.56], [9.92, 11.26, 7.12], [8.32, 12.37, 10.31], [4.25, 10.78, 5.73], [0.45, 0.76, 3.5], [5.09, 7.97, 14.31], [6.82, 3.08, 10.36], [5.16, 2.4, 1.63], [5.44, 13.88, 9.91], [0.57, 11.76, 6.21], [6.12, 4.89, 4.48], [12.81, 1.96, 7.34], [6.08, 12.67, 13.45], [9.86, 3.61, 12.14], [3.24, 6.08, 2.47], [5.81, 12.86, 3.44]]}}, "density": {"method": "The volume that VASP's r²SCAN+rVV10 gave after the learned potential's quench.", "known_error": "It was about 4% under the measured density in 32 chalcogenide glasses and films.", "g_per_cm3": 5.22}, "thermal_conductivity": {"method": "Calculated by the harmonic theory of Allen and Feldman, in r²SCAN+rVV10 without spin, by our plane-wave PAW DFT code. That relaxed the cell's atoms again at its volume, to 0.003 eV/Å, and found its force constants by perturbation theory, at 300 eV and Γ. They were interpolated to 4×4×4 wavevectors, with the long-ranged forces of the Born charges. A mode's diffusivity sums its couplings to the others by the heat flux, and we gave that sum's delta function a Gaussian's standard deviation of 0.38 meV, which is four spacings of the lower half of the modes. The modes have Bose–Einstein statistics, and the structure is frozen at every temperature. Anharmonicity, the long free paths of sound waves, any electrons' heat and a film's interfaces are left out.", "known_error": "It usually reads low, and it failed its check on changes. For about 35 chalcogenide glasses and films at room temperature, it gave a median of about 0.75 of the measured value, and 0.6 to 1.15 for eight in ten. Most bulk selenides read about 0.7, as did Ge₂Sb₂Te₅, the best-measured film, while one laboratory's films and two Te-rich glasses mostly read high. It followed the changes among bulk Ge–Ga–Se glasses, but among like tellurides it did worse than assuming none. Other temperatures are unchecked, and many such glasses soften or crystallise below 600 K.", "at_300_k_w_per_m_k": 0.148, "along_x_y_and_z_at_300_k_w_per_m_k": [0.155, 0.136, 0.154], "by_temperature_w_per_m_k": {"100 K": 0.136, "150 K": 0.143, "200 K": 0.146, "250 K": 0.147, "300 K": 0.148, "400 K": 0.149, "500 K": 0.149, "600 K": 0.15}}, "dielectric_response": {"method": "Perturbation theory in r²SCAN+rVV10 by our DFT code, on one shifted k-point, with the ions' part from the harmonic modes at Γ. One soft mode can dominate that part in a cell.", "known_error": "These weren't checked against measurements, and defect levels in a quenched cell's gap can inflate them. In 99 chalcogenide cells the electronic constant was a median 6% above that of a method in VASP, and the static one 9%. In this cell, the program warned that the k-points may be too few for this response.", "electronic_dielectric_constant": 14.2, "static_dielectric_constant": 25.7, "mean_born_charges_e": {"Ge": 1.53, "Sb": 1.39, "Se": -2.36}}, "run_times": ["r²SCAN+rVV10 relaxation, perturbation theory with a field and Allen–Feldman sums in our DFT code (100 atoms): 2,200 s on 16 vCPUs (AMD EPYC)."]}